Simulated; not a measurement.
{"formula": "Zr4SiC2Sb", "space_group": "P-6m2", "property": "relaxed structure and formation energy", "method": {"name": "r²SCAN", "program": "dft", "known_error": "On alloys and other crystals with few anions or none in our tests, it missed measured formation enthalpies by 0.05 eV per atom and volumes by 1.5% on average. Its competing phases and elements may have used any of our builds. Put on one zero, their energies agreed within 0.13 meV per atom in nine of ten, but about one magnetic run in fifty ended in another state."}, "notes": ["A learned potential took the relaxation's first steps, and DFT finished it. No distortion of lower symmetry was looked for, except any that an order of spins or orbitals brings, so the crystal may be unstable against one.", "The values with spin–orbit coupling rest on a further run, with no atom moved. All the others leave it out.", "The hull is built from a list of measured and predicted phases of these elements, in the same method. Most of those were relaxed by a learned potential and then loosely by DFT, which in a few left the potential's cell as it was.", "In our tests the cohesive energies of 22 transition metals missed by 0.4 eV per atom on average, and a compound carries its elements' errors in proportion.", "The states at the Fermi level are averaged over about 0.1 eV.", "A label such as Zr1 counts that element's sites, in the structure's order.", "Our list of phases has no other structure of this formula, so none was compared."], "values": {"formation_energy_eV_per_atom": -0.858, "energy_above_hull_meV_per_atom": 102, "cohesive_energy_eV_per_atom": 6.51, "band_gap_eV": 0.0, "states_at_fermi_level_per_eV_per_atom": 0.47, "unenhanced_sommerfeld_coefficient_mJ_per_K2_per_mol_of_atoms": 1.1, "density_g_per_cm3": 6.55, "volume_Å3_per_atom": 17.08, "magnetic_order": "none", "formation_energy_with_spin_orbit_eV_per_atom": -0.858, "band_gap_with_spin_orbit_eV": 0.0, "states_at_fermi_level_with_spin_orbit_per_eV_per_atom": 0.47, "dimensions_of_bonding": 3, "is_polar": false, "nearest_neighbours_Å": {"Zr–C": 2.32, "Zr–Si": 2.84, "Zr–Sb": 3.02}, "neighbours": {"Zr1": "3 C at 2.32 Å, 3 Sb at 3.02 Å and 9 Zr (3 at 3.19 and 6 at 3.38 Å)", "Zr2": "3 C at 2.33 Å, 3 Si at 2.84 Å and 9 Zr (3 at 3.19 and 6 at 3.38 Å)", "Si": "6 Zr at 2.84 Å [trigonal prism]", "C": "6 Zr (3 at 2.32 and 3 at 2.33 Å) [CZr₆ octahedron, angles 87 to 94°]", "Sb": "6 Zr at 3.02 Å and 6 Sb at 3.38 Å [anticuboctahedron]"}, "shortest_distances_of_other_pairs_Å": {"Si–Si": 3.38}, "lowest_mixture_of_other_formulas": [{"formula": "Zr3C2Sb", "space_group": "P6_3/mmc", "share_of_atoms": 0.75, "formation_energy_eV_per_atom": -0.952, "structure_is_from": "OQMD"}, {"formula": "ZrSi", "space_group": "Cmcm", "share_of_atoms": 0.25, "formation_energy_eV_per_atom": -0.98, "structure_is_from": "the Materials Project"}], "energy_above_that_mixture_meV_per_atom": 102}, "structure": {"cell": {"a": 3.384, "c": 13.777}, "sites": [["Zr", "2g", 0, 0, 0.3332], ["Zr", "2h", "1/3", "2/3", 0.1498], ["Si", "1a", 0, 0, 0], ["C", "2i", "2/3", "1/3", 0.2424], ["Sb", "1d", "1/3", "2/3", 0.5]], "relaxed_in": "r²SCAN", "before_relaxation": {"source": "a calculated one from the Open Quantum Materials Database", "space_group": "P-6m2", "cell": {"a": 3.378, "c": 13.904}, "sites": [["Zr", "2g", 0, 0, 0.3325], ["Zr", "2h", "1/3", "2/3", 0.1495], ["Si", "1a", 0, 0, 0], ["C", "2i", "2/3", "1/3", 0.2419], ["Sb", "1d", "1/3", "2/3", 0.5]]}}, "notes_on_the_results": {"notes": ["Through its 3 C, each Zr shares edges with 3 Zr, and corners with 9 Zr (Zr–C–Zr 93 to 179°). That count leaves out Si and Sb.", "The formation energy is relative to ω-Zr (lower in r²SCAN than its usual form), diamond Si, graphite and rhombohedral Sb.", "No lower state came from starting with parallel spins."]}, "run_times": {"relaxation_and_ground_state": ["The learned potential PET-MAD, first guess at the structure, which DFT may not use (8 atoms): 12 s on 4 vCPUs (Intel Xeon).", "r²SCAN single point, 5 runs (8 atoms): from 7 s (363 k-points, light settings) to 12 s (900 k-points) on 4 vCPUs, summing to 50 s.", "r²SCAN relaxation (8 atoms, 363 k-points, 5 steps): 14 s on 4 vCPUs (AMD EPYC).", "r²SCAN relaxation (8 atoms, 900 k-points, 4 steps): 12 s on 16 vCPUs (AMD EPYC).", "r²SCAN single point with band energies (8 atoms, 432 k-points, bands at 144 k-points): 12 s on 4 vCPUs (AMD EPYC).", "r²SCAN single point with density of states (8 atoms, 243 k-points, 1,944-point k-mesh for the density of states): 10 s on 4 vCPUs (AMD EPYC).", "r²SCAN+SOC single point with density of states (8 atoms, 243 k-points, 1,944-point k-mesh for the density of states): 20 s on 16 vCPUs (Intel Xeon).", "Together these used 15 vCPU-minutes."]}}